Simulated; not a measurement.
{"formula": "AmP", "space_group": "Fm-3m", "property": "orbital make-up of the electronic states", "method": {"name": "r²SCAN, with Löwdin's projections of the states", "program": "our DFT code", "known_error": "In our tests on 61 crystals, our DFT code and VASP agreed within 0.05 eV on a centre and 1 point on a share nine times in ten, but another choice of orbitals often changes a share by 10 to 60% of itself, and typically moves a centre by 0.1 eV, or by 0.3 for an early metal's d and 0.7 for a metal's p."}, "notes": ["Our DFT code projects the states on free atoms' orbitals, made orthogonal by Löwdin's method, and our own script averages over energy, so counts and shares are approximate.", "A shell's centre is the mean energy of the middle 80% of its filled states, over all its element's atoms, and its marks are the means around their 10% and 90% points. Its count includes its share of the bonds, so a formally empty shell has one too.", "Energies are from the Fermi level, and states are counted down to −12 eV, or −17 for Am 6d and P 3p. A shell may have gaps between its marks, so its centre is a mean and needn't be a level. Weight in a distant band can pull a mark far out, and the centre too.", "In reality the 5f states of Am are much changed by spin–orbit coupling and by correlation, which are left out, so their figures are only a rough guide.", "Densities of states are of both spins, and are converged to about 5%, except beside narrow peaks and in dips. Those at the Fermi level are averaged over about 0.1 eV, so beside a steep edge they take in its tail.", "The rest of the states lies in shells that aren't named, such as most elements' outer s, or in no orbital, as between the atoms. Most metals' empty p shells aren't projected on, so their neighbours' counts and shares take in part of that weight.", "The d shell of Am is wide enough to take in part of the neighbours' states, so its weight in the filled states and at the Fermi level can be too high.", "The remaining notes are on the crystal's structure and ground state.", "Nearly all the compounds of Am from which the hull is built are copies of like elements' compounds, so a missing competing phase is likelier than usual.", "A partly filled 5f shell has several states in r²SCAN, and a calculation can end in one that is up to 0.1 eV per atom above the lowest, with another gap and another ranking of the magnetic orders. In our tests, r²SCAN's volumes for metals with moments on americium ran from 4 to 15% too large. In our tests against measurement, r²SCAN bound trivalent americium too weakly, by about 0.8 eV for each Am atom, and tetravalent by 0.4. So it can make americium divalent where it really isn't.", "The ground state's moments on americium are the spins alone, without the orbital moments that spin–orbit coupling brings. In trivalent americium, the usual kind, the orbital moment cancels the spin, so americium may really have no moment.", "DFT can miss strong correlation in the 5f bands of americium, so the real states at the Fermi level may be quite different.", "r²SCAN can give a metal moments that are too large, or that the real one lacks, and can choose the wrong order."], "caution": "The crystal's structure or ground state is in some doubt; see the notes after the results.", "values": {"filled_shells": {"Am 6d": {"electrons_per_atom": 2.0, "centre_eV": null, "lower_mark_eV": null, "upper_mark_eV": -0.6}, "Am 5f": {"electrons_per_atom": 6.4, "centre_eV": -0.47, "lower_mark_eV": -1.2, "upper_mark_eV": -0.2}, "P 3p": {"electrons_per_atom": 3.5, "centre_eV": -1.68, "lower_mark_eV": -3.0, "upper_mark_eV": -0.8}}, "states_at_the_fermi_level_per_eV_per_atom": 1.26, "mean_states_per_eV_per_atom_in_ranges_from_the_fermi_level": {"−1.5 to 0 eV": 2.79, "−0.3 to 0 eV": 2.23, "0 to 0.3 eV": 0.82, "0 to 1.5 eV": 0.37}, "shares_at_the_fermi_level_percent": {"Am 5f": 74, "Am 6d": 15, "P 3p": 10, "the rest": 1}, "states_at_the_fermi_level_per_eV_per_atom_of_its_element": {"Am 6d": 0.37, "Am 5f": 1.86, "P 3p": 0.25}}, "structure": {"cell": {"a": 5.781}, "sites": [["Am", "4a", 0, 0, 0], ["P", "4b", 0.5, 0.5, 0.5]], "relaxed_in": "r²SCAN", "starting_structure": "a measured one from the Crystallography Open Database"}, "ground_state": {"method": "r²SCAN", "program": "our DFT code", "energy_above_hull_meV_per_atom": 0, "magnetic_order": "ferromagnetic"}, "notes_on_the_results": {"notes": ["Part of Am 6d lies far down, among the s bands, which pull its lower mark down to −9.1 eV, and can pull its centre too, which comes out at −2.93 eV, so neither is given as a value.", "Within 1.5 eV of the Fermi level the density of states, per eV and atom and averaged over about 0.1 eV, is highest (7.43) at −0.50 eV. It stays above half of that from −0.62 to −0.23 eV. Within 1.5 eV of the Fermi level it is lowest (0.17) at +1.25 eV.", "The remaining notes are on the crystal's structure and ground state.", "Spin–orbit coupling takes the ground state's density of states at the Fermi level from 1.26 to 1.98 per eV per atom. So large a change may come from a sharp peak, and is then unreliable."]}, "run_times": {"this_property": ["Our DFT code, r²SCAN single point with density of states (2 atoms, 11×11×11 k-mesh, 20×20×20 k-mesh for the density of states, spin-polarised): 13 s on 4 vCPUs (AMD EPYC)."]}}